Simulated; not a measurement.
{"formula": "Mg3Hf2TiN6", "space_group": "C2/m", "property": "large polarons", "method": {"name": "r²SCAN, by Fröhlich's model and Feynman's solution of it, from the band masses, the Born charges and the vibrations at Γ", "program": "dft", "known_error": "In our tests on six simple semiconductors and halides, the electrons' coupling lay within 20% of the value that follows from measurements in five (listed by Devreese, arXiv:cond-mat/0004497) and was half of it in CuCl (whose measured phonon we took from memory), and holes, edges of d or f bands and compounds of Pb, Bi or Po weren't tested."}, "notes": ["Spin–orbit coupling is left out. Where an edge is made of the levels of Hf, other than s levels, it can change that carrier's mass severalfold, and the other values change with the mass.", "Masses are in electron masses, at the polar phonons' energy from each band edge, and α is the Fröhlich coupling. The model leaves out short-range forces, which can trap a carrier whatever its α.", "Here k is in the reciprocal vectors of the cell that is given."], "caution": "Some of these results are doubtful; see the notes after them.", "values": {"electron_frohlich_coupling": null, "electron_polaron_binding_meV": null, "electron_polaron_mass_m_e": null, "hole_frohlich_coupling": null, "hole_polaron_binding_meV": null, "hole_polaron_mass_m_e": null, "mean_longitudinal_polar_phonon_meV": null}, "structure": {"cell": {"a": 13.595, "b": 3.129, "c": 6.229, "beta": 102.96}, "sites": [["Mg", "2a", 0, 0, 0], ["Mg", "4i", 0.3371, 0, 0.6676], ["Hf", "4i", 0.3352, 0, 0.172], ["Ti", "2c", 0, 0, 0.5], ["N", "4i", 0.1592, 0, 0.5844], ["N", "4i", 0.1681, 0, 0.0772], ["N", "4i", 0.498, 0, 0.2674]], "relaxed_in": "r²SCAN", "starting_structure": "a calculated one from the Alexandria database"}, "ground_state": {"method": "r²SCAN", "program": "dft", "energy_above_hull_meV_per_atom": 25, "magnetic_order": "none"}, "notes_on_the_results": {"notes": ["A vibration at Γ is imaginary, at 177i cm⁻¹, so the crystal would distort. That vibration's kinetic energy is 68% Ti and 29% N.", "ε∞ is 8.15. What follows is for the undistorted crystal, and leaves out any vibration that stays imaginary with the long wave's own field. By the others, 1/ε∞ − 1/ε₀, as a mean over directions, is 0.139. The longitudinal polar modes that screen most lie between 3 and 87 meV. One mean stands for them only roughly. Of all this, only ε∞ counts as a value.", "Electrons, at the zone-boundary point k = (1, 0, 0): the conductivity mass is 0.47, and α uses ⟨√m⟩² = 0.55. Summed over the polar modes, α is 2.16, and with a mean phonon of 41 meV the length √(ħ/2mω) is 13.0 Å. The polaron is bound by 90.7 meV, and its mass is 0.87. With the band's anisotropy, the coupling is taken to add to the polaron's mass as α = 2.94 would in a round band. By direction and band, the masses run from about 0.30 to 2.2 or more, so one mass stands for them only roughly. Another valley at the zone-boundary point k = (0.5, 0.5, 0), 0.06 eV further from the gap, is left out. None of these numbers for the electrons counts as a value, since the crystal would distort.", "Holes, at Γ: the conductivity mass is 0.54, and α uses ⟨√m⟩² = 0.61, over 2 bands. Summed over the polar modes, α is 2.48, and with a mean phonon of 38 meV the length √(ħ/2mω) is 12.9 Å. The polaron is bound by 97.0 meV, and its mass is 1.0. With the band's anisotropy, the coupling is taken to add to the polaron's mass as α = 2.97 would in a round band. The bands' mixing, which is left out, would make the polaron heavier. By direction and band, the masses run from about 0.21 to 1.9 or more, so one mass stands for them only roughly. None of these numbers for the holes counts as a value, since the crystal would distort.", "With so narrow a calculated gap, ε∞ and a light band's mass can be far off, and the polarons' values with them.", "The remaining notes are on the crystal's structure and ground state.", "At its size, the gap in r²SCAN is typically 20 to 40% too narrow, by our tests, and can be under half the real one."]}, "run_times": {"this_property": ["r²SCAN DFPT Γ-point phonons, permittivity and Born charges with their ground state (12 atoms, 200 k-points, further k-points of its own for the field's response): 1.8 min on 16 vCPUs (Intel Xeon).", "r²SCAN single point with band energies, 6 runs (12 atoms, 80 k-points): from 9 s (bands at 33 k-points) to 20 s (bands at 105 k-points) on 4 vCPUs (Intel Xeon), summing to 81 s.", "Together these used 34 vCPU-minutes."]}}